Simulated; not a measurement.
{"formula": "Rh3CuB2", "space_group": "Ibam", "property": "relaxed structure and formation energy", "method": {"name": "r²SCAN", "program": "dft", "known_error": "On alloys and other crystals with few anions or none in our tests, it missed measured formation enthalpies by 0.05 eV per atom and volumes by 1.5% on average. Its competing phases and elements may have used any of our builds. Put on one zero, their energies agreed within 0.13 meV per atom in nine of ten, but about one magnetic run in fifty ended in another state."}, "notes": ["A learned potential took the relaxation's first steps, and DFT finished it. No distortion of lower symmetry was looked for, except any that an order of spins or orbitals brings, so the crystal may be unstable against one.", "The hull is built from a list of measured and predicted phases of these elements, in the same method. Most of those were relaxed by a learned potential and then loosely by DFT, which in a few left the potential's cell as it was.", "In our tests the cohesive energies of 22 transition metals missed by 0.4 eV per atom on average, and a compound carries its elements' errors in proportion.", "The states at the Fermi level are averaged over about 0.1 eV.", "A label such as Rh1 counts that element's sites, in the structure's order.", "The formation energy is relative to fcc Rh, fcc Cu and α-rhombohedral B.", "Our list of phases has no other structure of this formula, so none was compared."], "values": {"formation_energy_eV_per_atom": -0.288, "energy_above_hull_meV_per_atom": 31, "cohesive_energy_eV_per_atom": 5.72, "band_gap_eV": 0.0, "states_at_fermi_level_per_eV_per_atom": 0.44, "unenhanced_sommerfeld_coefficient_mJ_per_K2_per_mol_of_atoms": 1.05, "density_g_per_cm3": 9.51, "volume_Å3_per_atom": 11.47, "magnetic_order": "none", "dimensions_of_bonding": 3, "is_polar": false, "nearest_neighbours_Å": {"Cu–B": 2.13, "Rh–B": 2.14}, "neighbours": {"Rh1": "4 B at 2.20 Å, 4 Rh (2 at 2.71 and 2 at 2.77 Å) and 4 Cu at 2.89 Å [RhB₄ tetrahedron, angles 99 to 127°]", "Rh2": "4 B (2 at 2.14 and 2 at 2.22 Å), 2 Cu at 2.59 Å and 5 Rh (2 at 2.61, 2 at 2.71 and 1 at 2.77 Å)", "Cu": "2 B at 2.13 Å (180° apart), 8 Rh (4 at 2.59 and 4 at 2.89 Å) and 2 Cu at 2.71 Å", "B": "1 Cu at 2.13 Å and 6 Rh (2 at 2.14, 2 at 2.20 and 2 at 2.22 Å)"}, "lowest_mixture_of_other_formulas": [{"formula": "Rh5B4", "space_group": "P6_3/mmc", "share_of_atoms": 0.5, "formation_energy_eV_per_atom": -0.413, "structure_is_from": "the Materials Project"}, {"formula": "Rh2CuB", "space_group": "Cmcm", "share_of_atoms": 0.444, "formation_energy_eV_per_atom": -0.254, "structure_is_from": "Alexandria"}, {"formula": "Cu", "share_of_atoms": 0.056}], "energy_above_that_mixture_meV_per_atom": 31}, "structure": {"cell": {"a": 5.094, "b": 9.965, "c": 5.422}, "sites": [["Rh", "4a", 0, 0, 0.25], ["Rh", "8g", 0, 0.278, 0.25], ["Cu", "4d", 0.5, 0, 0], ["B", "8j", 0.1913, 0.1439, 0]], "relaxed_in": "r²SCAN", "before_relaxation": {"source": "a calculated one from the Alexandria database", "space_group": "Ibam", "cell": {"a": 5.143, "b": 10.034, "c": 5.482}, "sites": [["Rh", "4a", 0, 0, 0.25], ["Rh", "8g", 0, 0.2777, 0.25], ["Cu", "4d", 0.5, 0, 0], ["B", "8j", 0.1919, 0.1444, 0]]}}, "notes_on_the_results": {"notes": ["No lower state came from starting with parallel spins."]}, "run_times": {"relaxation_and_ground_state": ["The learned potential PET-MAD, first guess at the structure, which DFT may not use (12 atoms): 14 s on 4 vCPUs (Intel Xeon).", "r²SCAN single point, 4 runs (12 atoms): from 19 s to 23 s (both of those: 245 k-points, spin-polarised, light settings) on 4 vCPUs (Intel Xeon), summing to 87 s.", "r²SCAN single point (12 atoms, 720 k-points): 8 s on 16 vCPUs (AMD EPYC).", "r²SCAN relaxation (12 atoms, 300 k-points, 6 steps): 7 s on 16 vCPUs (AMD EPYC).", "r²SCAN single point with band energies (12 atoms, 320 k-points, bands at 258 k-points): 9 s on 16 vCPUs (Intel Xeon).", "Together these used 13 vCPU-minutes."]}}